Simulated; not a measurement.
{"formula": "Sc4As3Se", "space_group": "Pm-3m", "property": "relaxed structure and formation energy", "method": {"name": "r²SCAN", "program": "dft", "known_error": "On compounds other than oxides and halides in our tests, it missed measured formation enthalpies by 0.06 eV per atom and volumes by 1.6% on average. Its competing phases and elements may have used one too. Put on one zero, their energies agreed within 0.13 meV per atom in nine of ten, but about one magnetic run in fifty ended in another state."}, "notes": ["A learned potential took the relaxation's first steps, and DFT finished it. No distortion of lower symmetry was looked for, except any that an order of spins or orbitals brings, so the crystal may be unstable against one.", "The hull is built from a list of measured and predicted phases of these elements, in the same method. Most of those were relaxed by a learned potential and then loosely by DFT, which in a few left the potential's cell as it was.", "In our tests the cohesive energies of 22 transition metals missed by 0.4 eV per atom on average, and a compound carries its elements' errors in proportion.", "The states at the Fermi level are averaged over about 0.1 eV.", "A label such as Sc1 counts that element's sites, in the structure's order.", "The formation energy is relative to hcp Sc (ferromagnetic in r²SCAN, unlike the real metal; the moments lower it by about 40 meV per atom), black As (not its usual form) and trigonal Se."], "values": {"formation_energy_eV_per_atom": -1.691, "energy_above_hull_meV_per_atom": 8, "cohesive_energy_eV_per_atom": 5.1, "band_gap_eV": 0.0, "states_at_fermi_level_per_eV_per_atom": 0.24, "unenhanced_sommerfeld_coefficient_mJ_per_K2_per_mol_of_atoms": 0.56, "density_g_per_cm3": 4.92, "volume_Å3_per_atom": 20.42, "magnetic_order": "none", "dimensions_of_bonding": 3, "is_polar": false, "nearest_neighbours_Å": {"Sc–As": 2.73, "Sc–Se": 2.73}, "neighbours": {"Sc1": "6 As at 2.73 Å [ScAs₆ octahedron]", "Sc2": "4 As at 2.73 Å and 2 Se at 2.73 Å [ScAs₄Se₂ octahedron]", "As": "6 Sc at 2.73 Å", "Se": "6 Sc at 2.73 Å"}, "shortest_distances_of_other_pairs_Å": {"Sc–Sc": 3.87}, "lowest_mixture_of_other_formulas": [{"formula": "Sc5As4Se", "space_group": "I4/m", "share_of_atoms": 0.625, "formation_energy_eV_per_atom": -1.685, "structure_is_by_analogy": true}, {"formula": "Sc3As2Se", "space_group": "Immm", "share_of_atoms": 0.375, "formation_energy_eV_per_atom": -1.724, "structure_is_from": "OQMD"}], "energy_above_that_mixture_meV_per_atom": 8}, "structure": {"cell": {"a": 5.466}, "sites": [["Sc", "1a", 0, 0, 0], ["Sc", "3c", 0, 0.5, 0.5], ["As", "3d", 0.5, 0, 0], ["Se", "1b", 0.5, 0.5, 0.5]], "relaxed_in": "r²SCAN", "before_relaxation": {"source": "a calculated one from the Alexandria database", "space_group": "Pm-3m", "cell": {"a": 5.481}, "sites": [["Sc", "1a", 0, 0, 0], ["Sc", "3c", 0, 0.5, 0.5], ["As", "3d", 0.5, 0, 0], ["Se", "1b", 0.5, 0.5, 0.5]]}}, "notes_on_the_results": {"notes": ["Another structure of this formula, one from Alexandria in space group Cmmm, lies 8 meV per atom below the crystal. That structure has a formation energy of −1.699 eV per atom and 20.5 Å³ per atom, and is listed with 8 atoms in its primitive cell. On its own mesh of k-points, that structure's gap is zero in r²SCAN.", "No lower state came from starting with parallel spins."]}, "run_times": {"relaxation_and_ground_state": ["The learned potential PET-MAD, first guess at the structure, which DFT may not use (8 atoms): 12 s on 4 vCPUs (Intel Xeon).", "r²SCAN single point, 5 runs (8 atoms): from 8 s (256 k-points, spin-polarised, light settings) to 13 s (9×9×9 k-mesh) on 4 vCPUs (AMD EPYC), summing to 54 s.", "r²SCAN relaxation (8 atoms, 256 k-points, 4 steps): 14 s on 4 vCPUs (AMD EPYC).", "r²SCAN single point with band energies (8 atoms, 7×7×7 k-mesh, bands at 68 k-points): 16 s on 4 vCPUs (AMD EPYC).", "Together these used 6.4 vCPU-minutes."]}}